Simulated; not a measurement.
{"formula": "FeHBr4", "space_group": "Cc", "property": "refractive index and optical absorption", "method": {"name": "r²SCAN+U+rVV10 by independent particles, moved to HSE06's gap, without excitons, local fields, phonons or spin–orbit coupling", "program": "dft", "known_error": "We have no test on magnets, and in our tests on 54 other crystals with direct gaps over 1.2 eV, it missed the refractive index measured below the gap by 3% on average."}, "notes": ["In a magnet one shift for all transitions is crude, and those within an ion's own shell, which colour many such crystals, are missing. Its magnetic order, with its orbitals, has less symmetry than the given structure, and so adds to any difference between polarisations. Domains, or warmth, would average that part out. Local fields would lower the index and the absorption most for light polarised perpendicular to its chains.", "The onsets share the error of HSE06's gap. In our tests on 44 magnetic insulators of 3d metals, HSE06 missed the measured gap, mostly an edge of absorption, by 0.7 eV on average, and was usually too wide.", "The remaining notes are on the crystal's structure and ground state.", "In our tests on five chlorides and bromides, the gap in r²SCAN with a U was up to 1.5 eV too narrow.", "r²SCAN+U+rVV10 can choose the wrong magnetic order, or give one to a crystal that really has none."], "caution": "The crystal's structure or ground state is in some doubt; see the notes after the results.", "structure": {"cell": {"a": 8.712, "b": 12.371, "c": 7.736, "beta": 124.12}, "sites": [["Fe", "4a", 0, 0.1323, 0], ["H", "4a", 0.0795, 0.3526, 0.2479], ["Br", "4a", 0.035, 0.2518, 0.7984], ["Br", "4a", 0.2169, -0.0006, 0.1744], ["Br", "4a", 0.1981, 0.4609, 0.2761], ["Br", "4a", 0.4574, 0.2668, 0.738]], "relaxed_in": "r²SCAN+U+rVV10 (U = 2.5 eV on Fe)", "starting_structure": "a calculated one from the Alexandria database"}, "values": {"refractive_index_at_long_wavelengths": 1.96, "electronic_permittivity": 3.83, "refractive_index_at_589_nm": 2.11, "refractive_index_at_589_nm_by_polarisation": {"perpendicular to the ab plane": 2.02, "along a": 2.06, "along b": 2.23}, "birefringence_at_long_wavelengths": 0.178, "birefringence_at_589_nm": 0.214, "abbe_number": null, "onset_of_direct_absorption_at_1_per_μm_eV": 2.76, "onset_above_band_gap_eV": 0.06, "onset_of_direct_absorption_at_10_per_μm_eV": 2.93, "direct_absorption_at_589_nm_per_μm": 0, "efficiency_of_an_ideal_solar_cell_0.5_μm_thick_by_direct_absorption_percent": 7.8}, "ground_state": {"method": "r²SCAN+U+rVV10", "program": "dft", "energy_above_hull_meV_per_atom": 76, "magnetic_order": "antiferromagnetic"}, "notes_on_the_results": {"notes": ["Every transition is moved up by 0.71 eV, which makes the least direct gap 2.70 eV, as in HSE06. That is also its band gap.", "The transition across r²SCAN+U+rVV10's least direct gap is forbidden or nearly so: its Kane energy 2|p|²/m is under 0.01 eV. No transition at that point up to 3.0 eV higher has a mean Kane energy of 1 eV.", "The polarisations' onsets lie close together: their spread, from where one reaches 1 per μm to where all do, is 0.02 eV.", "Up to 10 eV, the mean ε₂, smoothed by 0.1 eV, has peaks of 3.8 at 3.2 eV, 1.5 at 5.2 eV, 2.3 at 6.4 eV and 3.5 at 7.2 eV.", "The mean index rises by 0.1975 from 656 to 486 nm, for an Abbe number of 5.6, which doesn't count, since the crystal absorbs at or near those wavelengths.", "Sunlight (AM1.5G) offers 4.0 mA/cm² above the band gap of 2.70 eV, of which a film 500 nm thick on a mirror, with no reflection at its front, absorbs 3.6. With only the radiative loss of a perfect absorber with that gap, a film's efficiency would be 7.8%.", "The remaining notes are on the crystal's structure and ground state.", "The crystal's relaxation moved far from the starting structure.", "In its magnetic order, a distortion strains the crystal by up to 0.3% and shifts atoms by up to 0.01 Å, which is averaged out in the structure that is given."]}, "run_times": {"this_property": ["HSE06 single point with band energies (24 atoms, 12 k-points, bands at 7 k-points, spin-polarised): 1.7 min on 32 vCPUs (Intel Xeon).", "r²SCAN+U+rVV10 single point with independent-particle optics (24 atoms, 54 k-points, 232 bands, k·p interpolation between the k-points, spin-polarised): 2.7 min on 16 vCPUs (AMD EPYC).", "r²SCAN+U+rVV10 single point with independent-particle optics (24 atoms, 54 k-points, 1 k-point for the optics, 65 empty bands, spin-polarised): 3.7 min on 16 vCPUs (Intel Xeon).", "Together these used 2.6 vCPU-hours."]}}